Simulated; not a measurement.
{"formula": "CsKMoF6", "space_group": "P-31c", "property": "effective masses", "method": {"name": "r²SCAN+U without spin–orbit coupling or phonons, as the bare bands' conductivity masses, averaged over each edge's carriers at 300 K", "program": "The DFT code and BoltzTraP2 26.3.1"}, "notes": ["A carrier's mass is the harmonic mean over directions.", "The distance to the next band is the least at one k-point, among the states within 0.1 eV of the edge.", "A density-of-states mass is that of one band with both spins which would hold as many carriers.", "The moments are held in their order, which a real crystal may have lost at 300 K. Another order, even of nearly the same energy, can halve or double a heavy mass.", "Values are capped at 50 mₑ. A heavier mass is only rough, and the interpolation's noise can make it far too light.", "These masses can depend strongly on the U, and with the same U two codes differed by a quarter in one of our tests. Real carriers in such a crystal may hop as small polarons, which are left out.", "The remaining notes are on the crystal's structure and ground state.", "The gap in r²SCAN+U may be too narrow, but a U on Mo or W can also open a gap in a crystal that is really a metal.", "r²SCAN+U can choose the wrong magnetic order, or give one to a crystal that really has none."], "caution": "Some of these results are doubtful; see the notes after them.", "structure": {"cell": {"a": 6.356, "c": 11.665}, "sites": [["Cs", "2b", 0, 0, 0], ["K", "2c", "1/3", "2/3", 0.25], ["Mo", "2d", "2/3", "1/3", 0.25], ["F", "12i", 0.0777, 0.4163, 0.6525]], "relaxed_in": "r²SCAN+U (U = 2.7 eV on Mo)", "starting_structure": "a calculated one from the Alexandria database"}, "values": {"electron_mass_mₑ": "over 50", "electron_masses_by_direction_mₑ": {"in the ab plane": "over 50", "along c": "over 50"}, "electron_density_of_states_mass_mₑ": 11, "effective_density_of_conduction_states_at_300_K_per_cm3": 8.7e+20, "conduction_bottom_at": "Γ", "distance_to_the_next_conduction_band_of_its_spin_eV": 0.0, "distance_to_the_conduction_bottom_of_the_other_spin_eV": 1.08, "hole_mass_mₑ": "over 50", "hole_masses_by_direction_mₑ": {"in the ab plane": "over 50", "along c": "over 50"}, "hole_density_of_states_mass_mₑ": 23, "effective_density_of_valence_states_at_300_K_per_cm3": 2.8e+21, "valence_top_at": "Γ", "distance_to_the_next_valence_band_of_its_spin_eV": 0.0, "distance_to_the_valence_top_of_the_other_spin_eV": 2.98}, "ground_state": {"method": "r²SCAN+U", "program": "dft", "energy_above_hull_meV_per_atom": 40, "magnetic_order": "ferromagnetic", "kind_of_order_is_decided_in_this_method": false}, "notes_on_the_results": {"notes": ["Electrons, whose edge lies at Γ: 56 mₑ in the ab plane and 57 along c, with a harmonic mean of 56. Their density-of-states mass, that of one band with both spins which would hold as many carriers as all their valleys do, is 10.6 mₑ. At the edge's own wavevector, the next band of its spin lies 0.05 eV higher. Among the states within 0.1 eV of the edge, that vertical distance falls to zero. The other spin's edge lies about 1.08 eV higher.", "Holes, whose edge lies at Γ: 99 mₑ in the ab plane and 89 along c, with a harmonic mean of 95. Their density-of-states mass, that of one band with both spins which would hold as many carriers as all their valleys do, is 23.2 mₑ. Two bands of one spin meet at the edge, to within 5 meV. The other spin's edge lies about 2.98 eV lower.", "The interpolation failed our checks on a uniform k-mesh of 196 points, so these masses are from one of 1,183, with any finer points near the band edges.", "The remaining notes are on the crystal's structure and ground state.", "The magnetic order is undecided, since the lowest states are too close to rank with confidence."], "on_the_method": {"known_error": "We have no test on magnets or on bands as narrow as its electrons' and holes', whose masses depend strongly on the functional and the U, and whose real carriers often hop as small polarons."}}, "run_times": {"this_property": ["r²SCAN+U single point with band energies, 13 runs (18 atoms, 144 k-points, spin-polarised): from 11 s (bands at 50 k-points) to 1.9 min (bands at 320 k-points) on 16 vCPUs, summing to 11 min.", "BoltzTraP2, band interpolation and Boltzmann transport, 3 runs (18 atoms, 6 bands): from 3 s (28 irreducible k-points) to 9 s (339 irreducible k-points) on 4 vCPUs (AMD EPYC), summing to 15 s.", "Together these used 2.8 vCPU-hours."]}}